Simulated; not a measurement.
{"formula": "ZnC2S2O6F6", "space_group": "R-3", "property": "lattice thermal conductivity", "of": {"temperature_K": 300}, "method": {"name": "the phonons' Boltzmann equation with three-phonon, four-phonon and isotope scattering, and wave-like tunnelling between branches, on forces from r²SCAN+rVV10", "program": "The DFT code, phono3py 4.13 and FourPhonon 1.3, with our own scripts for the force constants", "known_error": "In our tests near 300 K, some in PBEsol, crystals that were too anharmonic for this method or had imaginary modes came out at 0.3 to 4 times the measured value."}, "notes": ["The crystal is taken as perfectly ordered, and any mixing of its elements on one kind of site, as in a solid solution, would usually lower the conductivity, and greatly if their masses differ widely.", "Wavevectors q are in the reciprocal axes of the conventional cell.", "The remaining notes are on the crystal's structure and ground state.", "The gap in r²SCAN+rVV10 is typically 20 to 30% too narrow, by our tests."], "caution": "Some of these results are doubtful; see the notes after them.", "values": {"conductivity_W_per_m_K": null}, "structure": {"cell": {"a": 4.868, "c": 30.664}, "sites": [["Zn", "3a", 0, 0, 0], ["C", "6c", 0, 0, 0.2212], ["S", "6c", 0, 0, 0.2814], ["O", "18f", 0.0311, 0.39, 0.3738], ["F", "18f", 0.0212, 0.2675, 0.2068]], "relaxed_in": "r²SCAN+rVV10", "starting_structure": "a calculated one from the Materials Cloud three-dimensional crystals database, as copied in the data set Massive Atomic Diversity"}, "ground_state": {"method": "r²SCAN+rVV10", "program": "dft", "energy_above_hull_meV_per_atom": 127, "magnetic_order": "none"}, "notes_on_the_results": {"notes": ["The conductivity isn't settled, since the calculation gives its phonons a mean width of 18.7% of their frequencies, counting none as over 100%, which is too wide for the method, whose limit is 8%. That width may be the method's error, since the crystal has stiff bonds, with phonons up to 1309 cm⁻¹, and where such bonds swing, as in a molecular ion, this method can overstate four-phonon scattering. Without four-phonon scattering, whose calculated rates are unsure once they are so high, the mean width would be 2.6%. The fitted force constants give no imaginary phonon.", "Much of the heat would pass by tunnelling between modes, which this method overestimates in a crystal of weakly bound layers, chains or molecules. The solution itself came to 1.03 W/(m K), as a mean over directions. That and the figures below may be far off, and count as no values. In our tests, crystals that were too anharmonic mostly came out at 0.4 to 0.9 times their measured conductivities, but CuI at 4 times. The force constants were fitted to the forces in 82 randomly displaced supercells, with Born charges found by perturbation theory with r²SCAN.", "By direction, the solution came to 1.30 W/(m K) in the plane of a and b, and 0.49 along c. The lowest isn't settled, since much of it is tunnelling between modes, which this method overestimates across weakly bound layers or chains.", "The heat capacity is 2.14 MJ/(m³ K). In displacements as large as classical thermal motion's, the cubic forces are 14% of the harmonic ones. The strongest bonds set that figure, which says little of a loosely held atom. Over all the modes, most of which carry little heat, the phonons' widths are on average 18.7% of their frequencies, and would be 2.6% without four-phonon scattering. Four-phonon collisions make 42% of the scattering of those that carry the heat.", "Half of the heat is carried by phonons below 89 cm⁻¹, and nine tenths below 363, in a spectrum that reaches 1309 and whose widest gap runs from 768 to 1012. Half is carried by free paths of over 1.7 nm, in modes that hold 2.6% of the heat capacity. Half is carried by phonons that are faster than 1.7 km/s, and half by those that live longer than 1.0 ps. These medians follow whichever modes still carry the heat, so more scattering can raise them.", "By frequency, in steps of 100 cm⁻¹ from zero, the shares of the heat are 55, 29, 3, 4, 0, 0 and 6%, with 3% above 700. By branch, counted from the lowest at each wavevector, the first 6 carry 8, 20, 17, 1, 0 and 0%, and the other 45 together 54%.", "These are the 8 modes with the largest shares of the heat on this mesh of 441 wavevectors, each with its number of equivalent wavevectors, its frequency, speed and lifetime, and their joint share: branch 3 at q = (1/7, 0, 0), ×6, 39 cm⁻¹, 2.3 km/s, 3.2 ps, 3.2%; branch 3 at q = (0, 0, 1/3), ×2, 13 cm⁻¹, 3.5 km/s, 17 ps, 3.0%; branch 2 at q = (1/7, 0, 0), ×6, 27 cm⁻¹, 2.0 km/s, 3.9 ps, 2.9%; branch 2 at q = (0, 1/7, 1/3), ×6, 29 cm⁻¹, 2.0 km/s, 4.0 ps, 2.7%; branch 2 at q = (1/7, 0, 1/3), ×6, 28 cm⁻¹, 2.0 km/s, 3.9 ps, 2.6%; branch 2 at q = (1/7, 0, 2/3), ×6, 30 cm⁻¹, 2.0 km/s, 4.3 ps, 2.3%; branch 3 at q = (1/7, 0, 1/3), ×6, 41 cm⁻¹, 2.5 km/s, 2.0 ps, 2.1%; branch 3 at q = (0, 1/7, 1/3), ×6, 40 cm⁻¹, 2.3 km/s, 2.2 ps, 2.0%. The modes nearest Γ also stand for the longer waves that the mesh misses, so their shares, and those of the lowest frequencies, depend on the mesh. The four-phonon rates are sampled at random, so the lifetime and share of a mode that is scattered mostly that way can be far off.", "It would be 54% higher without four-phonon scattering, the same with one isotope of each element, and the same by relaxation times. Tunnelling between modes gives 68% of it, or 0.71 W/(m K), which is left out of the shares of the heat above. Our own correction for the longest sound waves, which phono3py's mesh samples poorly, gives 2% of the conductivity. In grains of 100 nm, whose walls scatter every phonon, it is 1.02 W/(m K), or 99% as much. Of the heat in those grains, tunnelling aside, half is carried below 92 cm⁻¹ and nine tenths below 366, and the lowest three branches carry 44%. Tunnelling isn't calculated again for the mean values without four-phonon scattering, with one isotope of each element and in grains, but is held at 0.71 W/(m K).", "By the fitted force constants, the lowest optical mode at Γ is 58 cm⁻¹, moving the atoms mostly perpendicular to c, with 82% of its kinetic energy on F and 10% on C; and the lowest mode of the waves that double the cell, at q = (0, 0, 3/2), is 19 cm⁻¹, moving the atoms mostly perpendicular to c, with 32% of its kinetic energy on O, 21% on F, 21% on Zn and 20% on S. Under 40 cm⁻¹ the fit can be off by tens of cm⁻¹, and can hide a weak instability.", "At 300 K its phonons are strongly damped. Heat then also shifts their frequencies, which is left out, and can change the value by a third or more. The widths and the four-phonon share may be too high, and the conductivity too low, since the crystal has stiff bonds, with phonons up to 1309 cm⁻¹, and where such bonds swing, as in a molecular ion, this method can overstate four-phonon scattering.", "In its harmonic spectrum, by frozen waves, a mode at Γ or on the zone's boundary is too soft, beside the calculation's noise, to be sure of its frequency or that it's real."]}, "run_times": {"this_property": ["Drawing of randomly displaced supercells: 2 s on 4 vCPUs (AMD EPYC).", "r²SCAN+rVV10 single point, 84 runs: from 7 s (85 atoms, 2 k-points) to 31 s (85 atoms, 6 k-points) on 16 vCPUs, summing to 16 min.", "r²SCAN+rVV10 single point, 2 runs (51 atoms, 3 k-points): 14 to 16 s each on 4 vCPUs (AMD EPYC).", "r²SCAN DFPT permittivity and Born charges with their ground state (17 atoms, 49 k-points, further k-points of its own for the field's response): 10 s on 16 vCPUs (AMD EPYC).", "phono3py and FourPhonon, phonon Boltzmann transport with three-phonon scattering and randomly sampled four-phonon processes, after a fit of force constants to given forces (17 atoms, 441 three-phonon q-points): 4.4 min on 16 vCPUs (AMD EPYC).", "Together these used 5.5 vCPU-hours."]}}